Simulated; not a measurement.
{"formula": "V2CoGa", "space_group": "P4/mmm", "property": "Bader charges", "method": {"name": "r²SCAN, with Bader's analysis of the density", "program": "our DFT code", "known_error": "In our tests on over 100 crystals, our DFT code's and VASP's mean charges of an element differed by 0.01 e in the median, and by about 0.3 e at most, in perchlorates, where our DFT code's match a calculation with all the electrons."}, "notes": ["A Bader charge is not an oxidation state: in a salt it's usually smaller, and in an alloy it also counts how the atoms share the space.", "Our own script averages the atoms' charges, and gives any maximum of the density on a bond between two like atoms of a non-metal or metalloid to those atoms.", "Electrons between the atoms, as in an electride, count as an atom's unless the density has a maximum there.", "The remaining notes are on the crystal's structure and ground state.", "r²SCAN puts the magnetic metals Cr, Fe and Co too low in energy beside many of their compounds, so one that has been made can seem unstable, most of all where that element is among its competing phases.", "r²SCAN can give a metal moments that are too large, or that the real one lacks, and can choose the wrong order."], "structure": {"cell": {"a": 3.62, "c": 3.885}, "sites": [["V", "2e", 0, 0.5, 0.5], ["Co", "1a", 0, 0, 0], ["Ga", "1c", 0.5, 0.5, 0]], "relaxed_in": "r²SCAN", "starting_structure": "a calculated one from the Alexandria database"}, "values": {"mean_charges_e": {"V": 0.67, "Co": -0.71, "Ga": -0.64}, "mean_basin_volumes_Å3": {"V": 11.0, "Co": 14.0, "Ga": 15.0}}, "ground_state": {"method": "r²SCAN", "program": "our DFT code", "energy_above_hull_meV_per_atom": 67, "magnetic_order": "antiferromagnetic"}, "run_times": {"this_property": ["Our DFT code, r²SCAN single point with Bader charges (8 atoms, 10×10×10 k-mesh, spin-polarised): 54 s on 4 vCPUs (Intel Xeon)."]}}